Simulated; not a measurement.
{"formula": "BaAlSiF", "space_group": "P4/nmm", "property": "band gap", "method": {"name": "HSE06, without phonons or spin–orbit coupling", "program": "dft", "known_error": "In our tests HSE06 closed several narrow gaps, of up to 0.3 eV, and an optical one of 0.75 eV. A zero can also be false where the real crystal has a lower symmetry."}, "notes": ["The calculation keeps the crystal's symmetry, so it could miss a gap that needs orbitals or charges to order, or atoms to pair."], "caution": "The crystal's structure or ground state is in some doubt; see the notes after the results.", "values": {"band_gap_eV": 0.0}, "structure": {"origin_choice": 2, "cell": {"a": 4.204, "c": 9.877}, "sites": [["Ba", "2c", 0.25, 0.25, 0.3405], ["Al", "2a", 0.75, 0.25, 0], ["Si", "2c", 0.25, 0.25, 0.8508], ["F", "2b", 0.75, 0.25, 0.5]], "relaxed_in": "r²SCAN", "starting_structure": "a calculated one from the Alexandria database"}, "ground_state": {"method": "r²SCAN", "program": "dft", "energy_above_hull_meV_per_atom": 0, "band_gap_eV": 0.0, "magnetic_order": "none"}, "notes_on_the_results": {"notes": ["The valence and conduction bands overlap, by at least 0.12 eV.", "The remaining notes are on the crystal's structure and ground state.", "The ground state's bands, in r²SCAN, touch or overlap only slightly, and that functional can close a real gap."]}, "run_times": {"this_property": ["HSE06 single point with band energies (8 atoms, 147 k-points, bands at 6 k-points): 74 s on 16 vCPUs (AMD EPYC)."]}}